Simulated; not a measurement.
{"formula": "BS", "space_group": "R-3m", "property": "point defect", "of": {"defect": "O on S's site"}, "method": {"name": "r²SCAN+rVV10 supercell at one k-point, searched from several starting structures in PBEsol, corrected for its size, and set against HSE06's band edges", "program": "VASP 6.6.1, with our DFT code for the band edges and the permittivity, and pydefect 0.10.1 for the correction", "known_error": "This sort of defect wasn't checked systematically, but donors' levels deeper than 0.1 eV were 0.4 eV from measured ones on average, and anion vacancies' 0.6 eV; formation energies were 0.5 eV off for Schottky and Frenkel pairs, nearly all in halides, and a like calculation of neutral oxygen vacancies was 0.8 eV off."}, "notes": ["Charges from +2 to −2 were calculated, in a supercell of 64 atoms whose images lie 9.8 Å apart. There, at one mean-value k-point, away from Γ, VASP relaxed 13 defect structures with PBEsol, and then, with r²SCAN+rVV10, the best at each charge that the defect held. A relaxation stops, often at its first step in the second functional, once it is predicted to gain under 4 meV more in the first or 8 meV in the second, and that gain is counted. One that runs out of steps may have up to 50 meV left. The size correction (after Kumagai and Oba) uses a static permittivity of 4.0 to 7.6 by axis.", "O₂ is taken as no richer than at 1000 K and 1 bar, and all else is at 0 K.", "The remaining notes are on the crystal's structure and ground state.", "The gap in r²SCAN+rVV10 is typically 20 to 30% too narrow, by our tests."], "caution": "Some of these results are doubtful; see the notes after them.", "structure": {"cell": {"a": 3.05, "c": 20.446}, "sites": [["B", "6c", 0, 0, 0.0415], ["S", "6c", 0, 0, 0.251]], "relaxed_in": "r²SCAN+rVV10", "starting_structure": "a calculated one from the Open Quantum Materials Database"}, "values": {"host_band_gap_eV": 2.96, "stable_charges": [0, -1], "transition_levels": [{"charges": "0/-1", "above_valence_band_eV": 2.32, "below_conduction_band_eV": 0.64}], "formation_energy_with_fermi_level_at_valence_band_top_eV": {"0": 1.99, "-1": 4.31, "-2": 8.2}, "formation_energy_with_fermi_level_in_mid_gap_eV": 1.99, "growth_for_these_energies": {"favours_the_defect": "most", "chemical_potentials_from_elements_at_0_K_eV": {"O": -4.14, "S": -0.73}, "in_equilibrium_with": ["solid B₆S from our own calculations", "solid B₂O₃ from the Materials Project"]}, "unpaired_electrons": {"0": 0, "-1": 1}, "capture_of_a_carrier": {"charge_before": -1, "captures": "hole", "zero_phonon_line_eV": 2.32, "relaxation_energy_eV": 0.61, "mean_phonon_energy_meV": 47, "huang_rhys_factor": 13.0, "classical_barrier_to_nonradiative_capture_eV": 1.19, "emission_peak_if_radiative_eV": 1.71, "emission_width_at_300_K_eV": 0.47}}, "ground_state": {"method": "r²SCAN+rVV10", "program": "our DFT code", "energy_above_hull_meV_per_atom": 0, "magnetic_order": "none"}, "notes_on_the_results": {"notes": ["Aligned by the mean electrostatic potential, HSE06's valence-band top lies 0.46 eV below r²SCAN+rVV10's, and its conduction-band bottom 0.24 eV above r²SCAN+rVV10's, whose gap is 2.26 eV with the supercell's settings. Unless it is said below, a deep level stays put while those edges move, so its depth changes by that edge's shift.", "At a charge of 0, it has 3 B at 1.61 Å, where S had 3 B at 1.95 Å, and lies 0.5 Å off the site. At a charge of −1, with one unpaired electron and 54% of the atoms' spin on one B, it has 2 B at 1.43 Å, where S had 3 B at 1.95 Å (of which 1 B is now 2.59 Å away), and lies 0.6 Å off the site.", "At a charge of −1 the defect can capture a hole from the valence-band top, which frees 2.32 eV. The atoms then move, by 3.2 amu^½ Å in mass-weighted distance, and give 0.61 eV to phonons, so the emission peaks at 1.71 eV. Of that relaxation, 0.02 eV is the correction for the cell's size, mostly for the ions' polarisation beyond it. The motion and its forces are only those within the cell. By the forces that set off that motion, the phonons' mean energy is 47 meV, and so the Huang–Rhys factor is 13. That makes the band 0.40 eV wide at half its height in the cold, and 0.47 eV at 300 K. The two states' parabolas cross 1.2 eV up, which is the classical barrier to capture without light. Any error in HSE06's gap passes into these energies. Stiff modes rule the phonons' mean energy, so the Huang–Rhys factor is a lower bound. In our tests in GaN, this method's emission peaks were 0.15 to 0.9 eV too low.", "At a charge of −2, where it isn't stable, the last carriers may be the band's own, which only so small a cell holds near the defect. An electron that might trap itself beside it wasn't sought. Only the nearest neighbours are listed, so longer bonds may be left out. HSE06 often makes so wide a gap too narrow, by a few tenths of an eV or, in the widest, by over 2 eV, so levels may lie further from one edge or both than is given, and one just inside the true gap may be missed. The edges' error also passes into the formation energies of charged states, and of those with a shallow or localised carrier."]}, "run_times": {"this_property": ["Our DFT code, r²SCAN single point, 2 runs (4 atoms): 2 s (200 k-points) and 3 s (722 k-points) on 4 vCPUs (Intel Xeon 6975P-C).", "Our DFT code, r²SCAN single point with band energies, 3 runs (4 atoms): from 5 s (200 k-points, bands at 34 k-points) to 12 s (200 k-points, bands at 105 k-points) on 4 vCPUs, summing to 22 s.", "Our DFT code, HSE06 single point with band energies (4 atoms, 200 k-points, bands at 3 k-points): 14 s on 16 vCPUs (AMD EPYC).", "Our DFT code, r²SCAN DFPT Γ-point phonons, permittivity and Born charges with their ground state (4 atoms, 200 k-points, further k-points of its own for the field's response): 16 s on 4 vCPUs (AMD EPYC).", "pydefect, finite-size charge corrections, 14 runs: 2 to 3 s each on 4 vCPUs (AMD EPYC), summing to 34 s.", "Its runs, timed or not, include those on the perfect crystal, and any on an element, but not those behind its hull of competing phases."]}}